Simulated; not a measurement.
{"formula": "YPd2Sb", "space_group": "Fm-3m", "property": "surface energy and work function", "of": {"face": "(1 0 0)", "termination": "half a plane of Pd, with YSb at 1.69 Å beneath it as cut"}, "method": {"name": "r²SCAN on a slab", "program": "dft", "known_error": "In our r²SCAN tests, work functions were 0.2 eV too low on average and up to 0.7 (37 faces of 16 crystals), and five elements' mean surface energies within 21% of measurement; compounds' are untested."}, "notes": ["The surface stress is rough: in our test on one face of a metal, it went from 0.8 to 1.9 N/m with the mesh and the thickness.", "The cut leaves half of one plane on each side, and a face that ends in a whole plane can have very different values.", "The cut breaks 17.4 Pd–Sb (2.93 Å), 17.4 Y–Pd (2.93 Å) and 8.7 Y–Sb (3.39 Å) bonds per nm², besides 17.4 Pd–Pd (3.39 Å) contacts, for the two new faces together.", "The slab is bare and stoichiometric. A learned potential (PET-OMat) chose its cut and starting positions, from which r²SCAN relaxed it, with its middle held. A reconstruction may have been missed, and no other thickness was tried.", "The values leave out spin–orbit coupling."], "caution": "Some of these results are doubtful; see the notes after them.", "structure": {"cell": {"a": 6.773}, "sites": [["Y", "4a", 0, 0, 0], ["Pd", "8c", 0.25, 0.25, 0.25], ["Sb", "4b", 0.5, 0.5, 0.5]], "relaxed_in": "r²SCAN", "starting_structure": "a calculated one from the Materials Cloud three-dimensional crystals database, as copied in the data set Massive Atomic Diversity", "slab": {"atoms": 40, "thickness_A": 16.9, "surface_cell": {"a": 4.79, "b": 9.58, "gamma": 90.0}}}, "values": {"surface_energy_J_per_m2": 1.02, "work_function_eV": 3.77, "tensile_surface_stress_averaged_over_directions_N_per_m": 0.7, "outer_atoms_move_out_from_slab_middle_A": {"Pd": {"least": -0.61, "greatest": -0.45}}}, "ground_state": {"method": "r²SCAN", "program": "dft", "energy_above_hull_meV_per_atom": 120, "magnetic_order": "none"}, "notes_on_the_results": {"notes": ["Relaxed in a learned potential, the crystal itself gains a little by distorting, which may have lowered this surface energy by up to 0.05 J/m².", "Another cut of this face gives 1.05 J/m², as the mean of its two sides."]}, "run_times": {"this_property": ["The learned potential PET-OMat, first guess at the structure, which DFT may not use (4 atoms): 12 s on 4 vCPUs (Intel Xeon).", "The learned potential PET-OMat, screening and relaxations of candidate slabs, 3 runs (at most 112 atoms): from 56 s (1 face) to 1.7 min (8 faces) on 16 vCPUs, summing to 3.8 min.", "r²SCAN relaxation in a fixed cell, 5 runs (cell with vacuum): from 19 s (16 atoms, 64 k-points, 6 steps) to 61 s (40 atoms, 32 k-points, 5 steps) on 16 vCPUs (AMD EPYC), summing to 3.1 min.", "r²SCAN single point, 7 runs: from 16 s (16 atoms, 144 k-points, cell with vacuum) to 64 s (40 atoms, 72 k-points, cell with vacuum) on 16 vCPUs (AMD EPYC), summing to 3.9 min.", "r²SCAN single point, 3 runs (4 atoms): from 28 s (2,448 k-points) to 54 s (2,688 k-points) on 4 vCPUs (AMD EPYC), summing to 1.9 min.", "Together these used 3.0 vCPU-hours.", "These runs were for 5 cuts of its faces together."]}}